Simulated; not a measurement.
{"step": "CH3NC* + O* → CH2NC* + OH*", "face": "Ni(111)", "about": "Part of a network of reactions for the thermal atomic layer deposition of Ni on itself. The slab was cut from the crystal at rev-vdW-DF2's lattice (a = 3.497 Å), and is 6.1 Å thick, with its lowest 50% of atoms held. It's a magnet in rev-vdW-DF2, with up to 0.7 μB on an atom, and the learned potentials that proposed its structures take no spin. In rev-vdW-DF2's tests of this slab with Cl, CO and an adatom, a finer k-mesh than the energies' moved an energy of adsorption by up to 0.01 eV (0.8%), a wider cell (where the site was the same) by 0.007 eV (0.4%), and more held layers by 0.01 eV (0.6%), where the percentages are of those energies' mean size. r²SCAN+rVV10 makes the clean slab a stronger magnet than rev-vdW-DF2 does (0.81 μB an atom against 0.65), and can stand apart on it: counted from CH₄ and H₂, it puts a C atom 0.48 eV higher, against at most 0.13 on the pure metals without spin.", "method": "Plane-wave PAW DFT in our DFT code. rev-vdW-DF2 made the structures and vibrations, from starts that learned potentials proposed, and r²SCAN+rVV10, optB88-vdW and RPBE are single points on those structures. optB88-vdW is close kin to rev-vdW-DF2, so their agreement shows little, and RPBE has no dispersion, so it binds large fragments too weakly. A star marks what is adsorbed. Each fragment is alone in its cell on a clean face, where a film that grows is crowded and rough. Energies are electronic, with no zero-point energy unless they say so. The slab is Ni64, with its lowest 32 atoms held, in a cell of 0.85 nm² by 22.5 Å, with a dipole correction. Its k-mesh is 2×2 shifted for structures and 3×3 shifted for energies, which are extrapolated from a Gaussian smearing of 0.2 eV. Each energy had a search for lower electronic states. rev-vdW-DF2's also tested for a magnet, and the other methods have spin only where it found one. Wavenumbers are with the slab held still, so by the reduced mass the stretch of a bond to one of its atoms is too low, by up to about half where that atom is much the lighter. Reactants and products are each at their lowest found, and apart, from runs that aren't among those timed here. Atoms count as bonded within 1.22 times the sum of their covalent radii plus 0.1 Å, and hollows of different stacking aren't told apart.", "search": "The learned potential PET-MAD began 18 scans and 40 guesses with the bonds half made, and refined the lowest, which it also tried at 24 other places. Another learned potential climbed from 32 copies of the lowest tops. DFT tried 3 of the lowest paths, and a lower one may exist. Moves between sites and conformers are taken to be faster than the step. One calculator jumped between all these structures, which is the likely cause of any warning on its trajectory's energy.", "known_errors": ["Against 15 barriers of small molecules on Ru, Rh, Ir and NiAl, derived from measurements (three are those of functionals that match molecular beams, one of them RPBE), the mean absolute error was 0.41 eV (46% of the mean size) in rev-vdW-DF2, 0.50 (55%) in r²SCAN+rVV10, 0.35 (39%) in optB88-vdW and 0.16 (18%) in RPBE. On average rev-vdW-DF2 put the 7 from the gas 0.56 eV (77%) too low, the 5 splittings on the surface 0.29 eV (31%) too low and the 3 recombinations 0.28 eV (22%) too high. In rev-vdW-DF2, 29 differences between them of over 0.2 eV (0.87 on average) were 58% off, and 86% had the right sign. So rev-vdW-DF2 missed our pass mark (0.2 eV and 25%, with differences under 50% off and 85% right in sign). RPBE met it. Trends between faces are barely tested. No measured case had a halogen, a precursor or a large ligand, or was on Mo or a silicide.", "A random 162 steps were searched again on PET-MAD alone, about three times as hard and from another seed. In rev-vdW-DF2 its top was over 0.1 eV lower (about 14% of a typical barrier) in 24, and that much higher in 11. Only 10 of the lower ones were converged saddles that lead to the products, and those were at most 0.5 eV lower.", "As a test of the program alone, VASP made r²SCAN+rVV10 single points on the same structures for 1099 steps of smaller fragments without spin. Its barriers differed from our DFT code's by a mean 0.004 eV (0.6% of their mean size), and by at most 0.03."], "outcome": "The top is a saddle that was converged on DFT's forces, with a negative curvature along its mode. DFT relaxations from its two sides gave the structures before and after it. Those could stop at 0.05 eV/Å, so either may be a shelf and no true minimum.", "top_above_the_reactants_eV": {"rev-vdW-DF2": 1.16, "r²SCAN+rVV10": 1.05, "optB88-vdW": 1.2, "RPBE": 1.36, "range": "0.31 eV, 26% of their mean size (0.15 eV without RPBE)"}, "reaction_energy_eV": {"rev-vdW-DF2": 0.62, "r²SCAN+rVV10": 0.48, "optB88-vdW": 0.63, "RPBE": 0.7, "range": "0.22 eV, 36% of their mean size (0.15 eV without RPBE)", "signs": "agree"}, "rates": {"about": "By transition-state theory, at kT/h over the highest in free energy of the top and the two sides, with no tunnelling, diffusion or count of equivalent paths. Where two fragments meet, a constant is per site, and is to be multiplied by both coverages. The adsorbate's atoms vibrate harmonically on a rigid slab, with imaginary modes and those under 50 cm⁻¹ raised to that, which understates the entropy of what is loosely bound.", "°C": [200, 300, 400], "forward": {"rev-vdW-DF2_zero_point_change_to_the_top_eV": -0.16, "rev-vdW-DF2_prefactor_over_the_top_at_300_°C_per_s": "3.3e+11", "log10_rate_constant_per_s": {"rev-vdW-DF2": [0.8, 2.7, 4.0], "r²SCAN+rVV10": [1.9, 3.6, 4.8], "optB88-vdW": [0.3, 2.3, 3.7], "RPBE": [-1.3, 0.9, 2.5], "range": [3.2, 2.7, 2.3], "range_without_RPBE": [1.6, 1.3, 1.1]}}, "backward": {"rev-vdW-DF2_zero_point_change_to_the_top_eV": -0.12, "rev-vdW-DF2_prefactor_over_the_top_at_300_°C_per_s": "1.0e+12", "log10_rate_constant_per_s": {"rev-vdW-DF2": [7.5, 8.3, 8.8], "r²SCAN+rVV10": [7.2, 8.0, 8.6], "optB88-vdW": [7.2, 8.0, 8.6], "RPBE": [6.3, 7.3, 8.0], "range": [1.2, 1.0, 0.8], "range_without_RPBE": [0.3, 0.3, 0.2]}}}, "in_rev-vdW-DF2": {"apart": {"CH3NC*": "C to 3 Ni", "O*": "O to 3 Ni", "CH2NC*": "C to 3 Ni", "OH*": "O to 3 Ni"}, "along_the_path": {"before": {"eV_against_the_top_on_the_structures_mesh": -1.2, "parting_C3–H5_Å": 1.1, "forming_H5–O7_Å": 2.56, "bonded": "C to 3 Ni; O to 3 Ni"}, "top": {"eV_against_the_top_on_the_structures_mesh": 0.0, "parting_C3–H5_Å": 1.54, "forming_H5–O7_Å": 1.13, "bonded": "C to 3 Ni; O to 3 Ni"}, "after": {"eV_against_the_top_on_the_structures_mesh": -0.45, "parting_C3–H5_Å": 3.56, "forming_H5–O7_Å": 0.97, "bonded": "C to 3 Ni; O to 3 Ni"}}, "at_the_top": {"bonds_to_the_slab_Å": {"C1–Ni(s)": [1.91, 1.92, 1.93], "O7–Ni(s)": [1.91, 1.91, 2.01]}, "own_bonds_Å": {"C1–N2": 1.25, "N2–C3": 1.35, "C3–H4": 1.1, "C3–H6": 1.09, "H5–O7": 1.13}, "bader_charge_e": -1.01, "bader_charges_e": {"C1": 0.32, "N2": -1.26, "C3": 0.36, "H4": 0.06, "H5": 0.46, "H6": 0.06, "O7": -1.0}, "work_function_eV": {"clean": 5.33, "with_it": 4.84}, "d_band_centre_of_the_bonded_atoms_when_clean_eV": -1.46, "moment_of_the_cell_μB": {"clean": 41.45, "with_it": 40.68}, "largest_move_of_a_slab_atom_Å": 0.17, "wavenumbers_cm-1": "1062i 91 172 186 282 298 316 359 394 436 502 592 978 1070 1091 1132 1282 1427 1634 2947 3079", "structure_Å": "C1 0.00 0.00 1.32; N2 0.20 0.60 2.40; C3 1.20 1.08 3.17; H4 2.10 0.46 3.23; H5 1.84 2.13 2.24; H6 0.89 1.62 4.07; O7 2.27 2.65 1.33; Ni(s) -1.29 -0.80 0.16; Ni(s) 1.17 -0.85 0.04; Ni(s) -0.13 1.36 -0.04; Ni(s) 3.65 3.47 0.12; Ni(s) 2.42 1.30 -0.01; Ni(s) 1.11 3.50 0.08"}}, "run_times": ["a search for a fragment's poses with the learned potential PET-MAD (70 atoms): 488 s on 16 vCPUs (Intel Xeon).", "a search for a step's saddles with the learned potential PET-MAD (71 atoms): 1,433 s on 16 vCPUs (Intel Xeon).", "rev-vdW-DF2 search for a saddle and its ends in our DFT code, with the learned potential PET-MAD choosing the steps (71 atoms): 1,215 s on 16 vCPUs (AMD EPYC).", "rev-vdW-DF2 relaxation of a slab in our DFT code (64 atoms): 78 s on 16 vCPUs (AMD EPYC).", "rev-vdW-DF2 single point on a slab in our DFT code, with a search for lower electronic states, 3 runs (64 to 71 atoms): 145 to 302 s each on 16 vCPUs (AMD EPYC, Intel Xeon).", "r²SCAN+rVV10 single point on a slab in our DFT code, with a search for lower electronic states, 2 runs (64 to 71 atoms): 472 to 550 s each on 16 vCPUs (AMD EPYC, Intel Xeon).", "optB88-vdW single point on a slab in our DFT code, with a search for lower electronic states, 2 runs (64 to 71 atoms): 158 to 179 s each on 16 vCPUs (AMD EPYC).", "RPBE single point on a slab in our DFT code, with a search for lower electronic states, 2 runs (64 to 71 atoms): 104 to 316 s each on 16 vCPUs (AMD EPYC, Intel Xeon).", "searches for saddles and their ends with a learned potential, and not DFT (71 atoms): 21 s on one shared H100.", "rev-vdW-DF2 force constants of an adsorbate by finite differences in our DFT code, 2 runs (71 atoms): 817 to 879 s each on 16 vCPUs (Intel Xeon)."]}